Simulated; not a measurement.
{"formula": "Ag2GaBS4", "space_group": "I-4", "property": "point defect", "of": {"defect": "interstitial H"}, "method": {"name": "r²SCAN supercell at one k-point, searched from several starting structures in PBEsol, corrected for its size, and set against HSE06's band edges", "program": "VASP 6.6.1, with our DFT code for the band edges and the permittivity, and pydefect 0.10.1 for the correction", "known_error": "Hydrogen's levels were 0.07 eV from measured ones on average in eight semiconductors; formation energies were 0.5 eV off for Schottky and Frenkel pairs, nearly all in halides, and a like calculation of neutral oxygen vacancies was 0.8 eV off."}, "notes": ["Charges from +1 to −1 were calculated, in a supercell of 48 atoms whose images lie 10.1 Å apart. There, at one mean-value k-point, away from Γ, VASP relaxed eleven defect structures with PBEsol, and then, with r²SCAN, the best at each charge that the defect held. A relaxation stops, often at its first step in the second functional, once it is predicted to gain under 4 meV more in the first or 8 meV in the second, and that gain is counted. One that runs out of steps may have up to 50 meV left. The size correction (after Kumagai and Oba) uses a static permittivity of 9.0 to 9.5 by axis.", "H₂ is taken as no richer than at 1000 K and 1 bar, and all else is at 0 K. Steam and hydrogen's other gaseous compounds are counted only as solids at 0 K, so in a crystal that hydrogen reduces easily the true formation energy is higher.", "Only its likeliest places were calculated, so a lower one may have been missed. Only the nearest neighbours are listed, so longer bonds may be left out. HSE06 often makes so wide a gap too narrow, by a few tenths of an eV or, in the widest, by over 2 eV, so levels may lie further from one edge or both than is given, and one just inside the true gap may be missed. The edges' error also passes into the formation energies of charged states, and of those with a shallow or localised carrier.", "The remaining notes are on the crystal's structure and ground state.", "r²SCAN puts Cu's and Ag's filled d levels too high, so such a compound's gap is typically 0.6 to 1.1 eV too narrow, and can close."], "caution": "Some of these results are doubtful; see the notes after them.", "structure": {"cell": {"a": 5.611, "c": 9.543}, "sites": [["Ag", "2a", 0, 0, 0], ["Ag", "2c", 0, 0.5, 0.25], ["Ga", "2b", 0, 0, 0.5], ["B", "2d", 0, 0.5, 0.75], ["S", "8g", 0.1853, 0.2802, 0.637]], "relaxed_in": "r²SCAN", "starting_structure": "a calculated one from the Alexandria database"}, "values": {"host_band_gap_eV": 2.82, "stable_charges": [1, -1], "transition_levels": [{"charges": "+1/-1", "above_valence_band_eV": 1.37, "below_conduction_band_eV": 1.45}], "formation_energy_with_fermi_level_at_valence_band_top_eV": {"+1": 0.41, "-1": 3.16}, "formation_energy_with_fermi_level_in_mid_gap_eV": 1.75, "growth_for_these_energies": {"favours_the_defect": "most", "chemical_potentials_from_elements_at_0_K_eV": {"H": -0.71}, "in_equilibrium_with": ["H₂ gas at 1000 K and 1 bar"]}}, "ground_state": {"method": "r²SCAN", "program": "our DFT code", "energy_above_hull_meV_per_atom": 20, "magnetic_order": "none"}, "notes_on_the_results": {"notes": ["Aligned by the mean electrostatic potential, HSE06's valence-band top lies 0.51 eV below r²SCAN's, and its conduction-band bottom 0.21 eV above r²SCAN's, whose gap is 2.09 eV with the supercell's settings. Unless it is said below, a deep level stays put while those edges move, so its depth changes by that edge's shift.", "The level (+1/−1) takes more than one electron at once (negative U), and there the charge 0 lies 0.70 eV higher with its hole self-trapped (and its self-interaction taken out).", "At a charge of +1, it has 1 S at 1.37 Å. At a charge of −1, it has 1 B at 1.19 Å, and one B atom has moved 1.2 Å towards it.", "These further numbers aren't settled. The distortion that traps the hole costs 0.21 eV, so that its light would peak at 1.94 eV.", "With the Fermi level at the valence-band top, the formation energy is 2.49 eV at a charge of 0. By these runs that charge is never stable."]}, "run_times": {"this_property": ["Our DFT code, r²SCAN single point (8 atoms, 4×4×4 k-mesh): 8 s on 4 vCPUs (AMD EPYC).", "Our DFT code, HSE06 single point with band energies (8 atoms, 4×4×4 k-mesh, bands at 1 k-point): 25 s on 16 vCPUs (AMD EPYC).", "Our DFT code, r²SCAN single point with band energies (8 atoms, 5×5×5 k-mesh, bands at 4 k-points): 7 s on 4 vCPUs (AMD EPYC).", "Our DFT code, r²SCAN DFPT Γ-point phonons, permittivity and Born charges with their ground state (8 atoms, 5×5×5 k-mesh, further k-points of its own for the field's response): 21 s on 16 vCPUs (AMD EPYC).", "pydefect, finite-size charge corrections, 18 runs: 2 to 3 s each on 4 vCPUs (Intel Xeon), summing to 37 s.", "Its runs, timed or not, include those on the perfect crystal, and any on an element, but not those behind its hull of competing phases."]}}